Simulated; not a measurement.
{"property": "hyperfine couplings of a paramagnetic defect, as ESR and ENDOR would see them", "host": "α-quartz SiO₂", "formula": "SiO2", "defect": "B on a site of Si next to N on a site of O", "symbol": "B_Si–N_O", "charge": 1, "spin_S": "1/2", "method": "Every coupling is calculated by DFT, and not measured, in the plane-wave PAW program VASP 6.6.1 (a patched build), with the tensors as in Szász, Hornos, Marsman and Gali (Phys. Rev. B 88, 075202). Each is under its method's name: the screened hybrid HSE06; DD-PBE0, an unscreened hybrid with a share of 1/ε∞ = 0.417 of exact exchange (with ε∞ from r²SCAN in our DFT code); the meta-GGA r²SCAN; or the GGA PBEsol. With less exact exchange a trapped carrier tends to spread further. The cell has 144 sites, on r²SCAN's lattice from our DFT code, with the Γ point alone, a cutoff of 400 eV and the PAW files B, N, O and Si_GW. The starting structure and the spin came from an earlier search over sites, shapes and spins, in r²SCAN and HSE06 in our DFT code. HSE06 relaxed it at that spin, aiming at forces under 0.05 eV/Å. Each method was then made self-consistent at that one structure and spin, from HSE06's orbitals. The contact term includes VASP's perturbative term for the core's polarisation at B, N and O, which VASP finds with a GGA's potential in every method. It leaves out the frozen core's polarisation at Si. The calculation is scalar-relativistic, with no spin–orbit coupling, and so has no g shift and no orbital term. It has no vibrations either. Nuclear spins, moments and abundances are from EasySpin's table, after Stone (IAEA INDC(NDS)-0658 and 0650).", "lab_check": "For nuclei other than transition-metal guests' own, the method passed its check against 73 measured couplings of 45 centres: HSE06's median error in a coupling's size was 7%, with 65 within 30%. DD-PBE0's was 7%, r²SCAN's 10% and PBEsol's 19%. HSE06's median error in 16 measured quadrupole couplings' sizes was 8%, and 58 of 71 centres had the point group of their source's model. Signs weren't checked, and many of the measured values were read from abstracts or from others' tables. Another 8 measured centres have no finished calculation.", "known_error": "In tests in HSE06 on a few centres, the largest coupling of the atom with the most spin changed by up to 7% in a cell twice as large (5 centres, in SiC, AlN, Si₃N₄ and HfO₂), by up to 3% with a higher cutoff and finer grids (9 centres), and by under 1% when relaxed further (10). In the first two of those tests, weaker couplings changed by up to 11% and 6%. All of those were at the Γ point. For five more centres in smaller cells of InGaZnO₄, In₂O₃ and ZnO, three of them at a mean-value point, the higher cutoff and finer grids changed none by over 4%. In narrower gaps the spin reaches further, and the errors are larger: for Se⁺ in Si, in PBEsol, 512 sites on a mesh changed the nearest Si's coupling by about 20%, and a weaker one by over a factor of two. Each PAW file was tested on a few small radicals or free ions, against all-electron X2C in PySCF in the same functional, with the coupling's operator by our own code. Each isotope below has VASP's error in a for the worst test with s-like spin, and for the worst with pure p or d spin, whose a comes from polarisation alone, where there was such a test. Those errors are percentages of the all-electron HSE06 value, and a positive one lies on the side away from zero. With p or d spin, much of r²SCAN's and PBEsol's difference from HSE06 in a is this error in the core's treatment, so b and the atoms' spins compare the functionals more fairly. The field gradients weren't tested in that way. Quadrupole couplings of B, Zn, Ga, Ge and In may be somewhat off. Searching 61 defects again, with three times the random moves, found a lower state at 7 of their 183 stable charges (4%).", "definitions": "Couplings are for H = S·A·I, with the state's whole spin S, and include the sign of the isotope's magnetic moment. The isotropic part a is the contact term. The axial part b is half of the dipolar principal value of largest size, so an axial tensor has a + 2b along its axis and a − b across it. At g = 2, 28.0 MHz splits a line by 1 mT. Vzz is the electric field gradient's principal value of largest size, and η is |Vxx − Vyy|/|Vzz|. In the methods other than HSE06, b and Vzz are from the principal values whose axes lie nearest to HSE06's. An atom's spin is the net spin, in electrons, of all the space that is nearer to it than to any other atom, so a vacancy's is shared among its neighbours. The parts by angular momentum are those within its PAW sphere, which misses much of a diffuse orbital and can take in some of a neighbour's. Places are in Å from the defect's middle. They and the axes are in the Cartesian frame of the primitive cell below. A small v is a vacancy.", "structure_in_HSE06": {"in_words": "One N lies between the sites, with 1 O at 1.33 Å, 1 B at 1.54 Å and 1 Si at 1.89 Å. One B lies 0.54 Å from a 4-fold site of Si, with 2 O at 1.32 to 1.33 Å and 1 N at 1.54 Å. A 2-fold site of O is empty, 1.17 Å from the N and 1.87 Å from the B. Those two atoms are 1.54 Å apart.", "atoms_as_element_x_y_z_spin": ["N -0.24 0.17 -0.60 0.66", "B -0.61 -0.01 0.88 -0.01", "O -1.13 -1.20 1.15 0.01", "O -1.29 0.58 -1.29 0.26", "O -0.48 1.05 1.67 0.02", "Si 1.44 0.34 -1.45 0.00", "O 2.53 0.42 -0.30 0.00", "O 5.17 -0.02 -0.72 0.00"]}, "spin_on_all_atoms_by_element": {"HSE06": {"B": -0.01, "N": 0.66, "O": 0.33, "Si": 0.01}, "DD-PBE0": {"B": -0.01, "N": 0.7, "O": 0.3, "Si": 0.0}, "r²SCAN": {"B": -0.01, "N": 0.66, "O": 0.34, "Si": 0.01}, "PBEsol": {"B": 0.0, "N": 0.6, "O": 0.39, "Si": 0.01}}, "isotopes": {"¹⁴N": {"I": "1", "γ/2π_MHz/T": 3.078, "Q_barn": 0.02044, "natural_abundance_percent": 99.632, "tests_on_radicals": {"with s-like spin": {"all_electron_a_in_HSE06_MHz": 127, "VASP's_error_percent": {"HSE06": 2, "r²SCAN": 13, "PBEsol": 5}}, "with pure p spin": {"all_electron_a_in_HSE06_MHz": 26.2, "VASP's_error_percent": {"HSE06": 6, "r²SCAN": 67, "PBEsol": 22}}, "VASP's_error_in_b_in_HSE06_percent": 3}}, "¹¹B": {"I": "3/2", "γ/2π_MHz/T": 13.663, "Q_barn": 0.04059, "natural_abundance_percent": 80.1, "tests_on_radicals": {"with s-like spin": {"all_electron_a_in_HSE06_MHz": 375, "VASP's_error_percent": {"HSE06": 1, "r²SCAN": 2, "PBEsol": 4}}, "with pure p spin": {"all_electron_a_in_HSE06_MHz": -22.0, "VASP's_error_percent": {"HSE06": 99, "r²SCAN": -81, "PBEsol": 5}}, "VASP's_error_in_b_in_HSE06_percent": 2}}, "¹⁷O": {"I": "5/2", "γ/2π_MHz/T": -5.774, "Q_barn": -0.0256, "natural_abundance_percent": 0.038, "tests_on_radicals": {"with s-like spin": {"all_electron_a_in_HSE06_MHz": -275, "VASP's_error_percent": {"HSE06": 3, "r²SCAN": 15, "PBEsol": 6}}, "with pure p spin": {"all_electron_a_in_HSE06_MHz": -58.8, "VASP's_error_percent": {"HSE06": 5, "r²SCAN": 69, "PBEsol": 19}}, "VASP's_error_in_b_in_HSE06_percent": 2}}, "²⁹Si": {"I": "1/2", "γ/2π_MHz/T": -8.465, "natural_abundance_percent": 4.6832, "tests_on_radicals": {"with s-like spin": {"all_electron_a_in_HSE06_MHz": -416, "VASP's_error_percent": {"HSE06": 1, "r²SCAN": -5, "PBEsol": 2}}, "with pure p spin": {"all_electron_a_in_HSE06_MHz": -145, "VASP's_error_percent": {"HSE06": 3, "r²SCAN": -15, "PBEsol": 8}}, "VASP's_error_in_b_in_HSE06_percent": -1}}}, "about_the_shells": "No symmetry was imposed on the runs. The approximate point group has those of the crystal's operations that keep the nearby atoms within 0.07 Å (0.2 Å in a flexible network, if its bonds match), and the main spins and their couplings within 15%, in HSE06 or on a mesh if one was run. Spins and tensors are averaged over it, since the supercell and its k-point often have less symmetry than the defect. Where they split like nuclei by more than that, the group found is too low. A shell is the nuclei of one element that lie about as far from the defect's middle and whose principal values match within about 5% of the largest, by symmetry or by chance. Its values are their mean, and its place, neighbours and axis are those of one of them. Only the defect's own atoms, those with the most spin and the most strongly coupled are given, and none that lies nearly as close to the defect's image in the next cell. The values are for one frozen structure, whose spin can be gathered on fewer atoms than ESR finds. A real centre that hops or tunnels between like distortions shows their average, and one on another of the host's sites may differ.", "approximate_point_group": "C1", "shells": [{"nucleus": "¹⁴N", "count": 1, "role": "the defect's own and the one with the most spin in HSE06", "place_Å": "-0.24 0.17 -0.60", "neighbours": "1 O at 1.33 Å, 1 B at 1.54 Å and 1 Si at 1.89 Å", "spin_on_each_atom": {"HSE06": 0.664, "DD-PBE0": 0.699, "r²SCAN": 0.658, "PBEsol": 0.602}, "spin_in_its_sphere_in_HSE06": {"s": 0.021, "p": 0.46}, "isotropic_a_MHz": {"HSE06": 35.1, "DD-PBE0": 44.6, "r²SCAN": 52.5, "PBEsol": 20.1}, "core's_part_of_a_in_HSE06_MHz": -37.0, "axial_b_MHz": {"HSE06": 37.2, "DD-PBE0": 38.9, "r²SCAN": 37.6, "PBEsol": 33.1}, "principal_values_in_HSE06_MHz": [109, -2.71, -1.35], "axis_of_b_in_HSE06": "0.13 0.96 0.24", "quadrupole_coupling_eQVzz/h_MHz": {"HSE06": 4.83, "DD-PBE0": 4.74, "r²SCAN": 4.96, "PBEsol": 4.92}, "η_in_HSE06": 0.62}, {"nucleus": "¹¹B", "count": 1, "role": "the defect's own", "place_Å": "-0.61 -0.01 0.88", "from_the_nearest_atom_with_the_most_spin_Å": 1.54, "neighbours": "2 O at 1.32 to 1.33 Å and 1 N at 1.54 Å", "spin_on_each_atom": {"HSE06": -0.005, "DD-PBE0": -0.007, "r²SCAN": -0.008, "PBEsol": -0.003}, "spin_in_its_sphere_in_HSE06": {"s": -0.004, "p": -0.01}, "isotropic_a_MHz": {"HSE06": -21.1, "DD-PBE0": -24.0, "r²SCAN": -23.4, "PBEsol": -17.2}, "core's_part_of_a_in_HSE06_MHz": 1.29, "axial_b_MHz": {"HSE06": 2.77, "DD-PBE0": 2.8, "r²SCAN": 2.61, "PBEsol": 2.63}, "principal_values_in_HSE06_MHz": [-24.8, -22.8, -15.5], "axis_of_b_in_HSE06": "-0.18 -0.20 0.96", "quadrupole_coupling_eQVzz/h_MHz": {"HSE06": 3.5, "DD-PBE0": 3.65, "r²SCAN": 3.53, "PBEsol": 3.21}, "η_in_HSE06": 0.44}, {"nucleus": "¹⁷O", "count": 1, "place_Å": "-1.29 0.58 -1.29", "from_the_nearest_atom_with_the_most_spin_Å": 1.33, "neighbours": "1 N at 1.33 Å and 1 Si at 1.75 Å", "spin_on_each_atom": {"HSE06": 0.263, "DD-PBE0": 0.248, "r²SCAN": 0.258, "PBEsol": 0.276}, "spin_in_its_sphere_in_HSE06": {"s": 0.006, "p": 0.215}, "isotropic_a_MHz": {"HSE06": -37.1, "DD-PBE0": -46.0, "r²SCAN": -50.2, "PBEsol": -20.2}, "core's_part_of_a_in_HSE06_MHz": 38.9, "axial_b_MHz": {"HSE06": -48.8, "DD-PBE0": -47.6, "r²SCAN": -47.3, "PBEsol": -48.2}, "principal_values_in_HSE06_MHz": [-135, 13.2, 10.2], "axis_of_b_in_HSE06": "0.06 0.95 0.31", "quadrupole_coupling_eQVzz/h_MHz": {"HSE06": -12.9, "DD-PBE0": -13.2, "r²SCAN": -12.9, "PBEsol": -12.1}, "η_in_HSE06": 0.52}, {"nucleus": "²⁹Si", "count": 1, "place_Å": "1.44 0.34 -1.45", "from_the_nearest_atom_with_the_most_spin_Å": 1.89, "neighbours": "3 O at 1.59 to 1.60 Å and 1 N at 1.89 Å", "spin_on_each_atom": {"HSE06": 0.001, "DD-PBE0": -0.001, "r²SCAN": -0.001, "PBEsol": 0.004}, "spin_in_its_sphere_in_HSE06": {"s": -0.003, "p": -0.005, "d": 0.002}, "isotropic_a_MHz": {"HSE06": 25.6, "DD-PBE0": 29.0, "r²SCAN": 28.4, "PBEsol": 21.7}, "axial_b_MHz": {"HSE06": 0.68, "DD-PBE0": 0.89, "r²SCAN": 0.79, "PBEsol": 0.48}, "principal_values_in_HSE06_MHz": [27.0, 25.6, 24.3]}, {"nucleus": "¹⁷O", "count": 1, "place_Å": "-1.13 -1.20 1.15", "from_the_nearest_atom_with_the_most_spin_Å": 2.4, "neighbours": "1 B at 1.32 Å and 1 Si at 1.65 Å", "spin_on_each_atom": {"HSE06": 0.01, "DD-PBE0": 0.009, "r²SCAN": 0.012, "PBEsol": 0.014}, "spin_in_its_sphere_in_HSE06": {"s": 0.001, "p": 0.008}, "isotropic_a_MHz": {"HSE06": -8.9, "DD-PBE0": -8.65, "r²SCAN": -9.84, "PBEsol": -9.57}, "core's_part_of_a_in_HSE06_MHz": 1.2, "axial_b_MHz": {"HSE06": -1.91, "DD-PBE0": -1.76, "r²SCAN": -2.27, "PBEsol": -2.35}, "principal_values_in_HSE06_MHz": [-12.7, -7.19, -6.79], "axis_of_b_in_HSE06": "-0.44 -0.13 0.89", "quadrupole_coupling_eQVzz/h_MHz": {"HSE06": -5.18, "DD-PBE0": -5.34, "r²SCAN": -4.99, "PBEsol": -4.79}, "η_in_HSE06": 0.65}, {"nucleus": "¹⁷O", "count": 1, "place_Å": "-0.48 1.05 1.67", "from_the_nearest_atom_with_the_most_spin_Å": 2.44, "neighbours": "1 B at 1.33 Å and 1 Si at 1.64 Å", "spin_on_each_atom": {"HSE06": 0.022, "DD-PBE0": 0.019, "r²SCAN": 0.027, "PBEsol": 0.031}, "spin_in_its_sphere_in_HSE06": {"s": 0.001, "p": 0.019}, "isotropic_a_MHz": {"HSE06": -4.0, "DD-PBE0": -4.91, "r²SCAN": -4.45, "PBEsol": -2.39}, "core's_part_of_a_in_HSE06_MHz": 3.34, "axial_b_MHz": {"HSE06": -4.34, "DD-PBE0": -3.85, "r²SCAN": -5.19, "PBEsol": -5.57}, "principal_values_in_HSE06_MHz": [-12.7, 0.37, 0.31], "axis_of_b_in_HSE06": "-0.25 -0.01 0.97", "quadrupole_coupling_eQVzz/h_MHz": {"HSE06": -5.68, "DD-PBE0": -5.84, "r²SCAN": -5.44, "PBEsol": -5.26}, "η_in_HSE06": 0.72}, {"nucleus": "¹⁷O", "count": 1, "place_Å": "-3.01 -0.88 -2.59", "from_the_nearest_atom_with_the_most_spin_Å": 3.57, "neighbours": "2 Si at 1.59 to 1.62 Å", "spin_on_each_atom": {"HSE06": 0.015, "DD-PBE0": 0.012, "r²SCAN": 0.019, "PBEsol": 0.025}, "spin_in_its_sphere_in_HSE06": {"p": 0.014}, "isotropic_a_MHz": {"HSE06": -2.23, "DD-PBE0": -2.48, "r²SCAN": -3.33, "PBEsol": -1.67}, "core's_part_of_a_in_HSE06_MHz": 2.39, "axial_b_MHz": {"HSE06": -3.15, "DD-PBE0": -2.56, "r²SCAN": -3.63, "PBEsol": -4.53}, "principal_values_in_HSE06_MHz": [-8.53, 0.94, 0.91], "axis_of_b_in_HSE06": "0.79 0.38 0.48", "quadrupole_coupling_eQVzz/h_MHz": {"HSE06": -5.31, "DD-PBE0": -5.44, "r²SCAN": -5.05, "PBEsol": -4.97}, "η_in_HSE06": 0.33}, {"nucleus": "¹⁷O", "count": 1, "place_Å": "1.71 -0.89 -2.44", "from_the_nearest_atom_with_the_most_spin_Å": 2.88, "neighbours": "2 Si at 1.60 to 1.64 Å", "spin_on_each_atom": {"HSE06": 0.006, "DD-PBE0": 0.005, "r²SCAN": 0.008, "PBEsol": 0.01}, "spin_in_its_sphere_in_HSE06": {"p": 0.005}, "isotropic_a_MHz": {"HSE06": -2.58, "DD-PBE0": -2.31, "r²SCAN": -3.19, "PBEsol": -2.96}, "core's_part_of_a_in_HSE06_MHz": 0.83, "axial_b_MHz": {"HSE06": -1.29, "DD-PBE0": -1.12, "r²SCAN": -1.59, "PBEsol": -1.74}, "principal_values_in_HSE06_MHz": [-5.16, -1.38, -1.19], "axis_of_b_in_HSE06": "0.76 0.19 -0.62", "quadrupole_coupling_eQVzz/h_MHz": {"HSE06": -5.96, "DD-PBE0": -6.07, "r²SCAN": -5.68, "PBEsol": -5.62}, "η_in_HSE06": 0.16}], "agreement_between_methods": {"about": "Each is against HSE06. The overlap is 1 − Σ|s − s′|/Σ(|s| + |s′|) over all atoms, and is 1 where their spins are the same. The counts and the mean are over the shells above that have a principal value of 5 MHz or more in HSE06, and the mean is of the changes' sizes, in the principal value whose axis lies nearest to that of HSE06's largest.", "DD-PBE0": {"overlap_of_the_atoms'_spins": 0.97, "shells_with_the_same_sign_of_a": "8 of 8", "same_strongest_shell": true, "mean_change_in_the_largest_principal_value_percent": 9}, "r²SCAN": {"overlap_of_the_atoms'_spins": 0.98, "shells_with_the_same_sign_of_a": "8 of 8", "same_strongest_shell": true, "mean_change_in_the_largest_principal_value_percent": 15}, "PBEsol": {"overlap_of_the_atoms'_spins": 0.94, "shells_with_the_same_sign_of_a": "8 of 8", "same_strongest_shell": true, "mean_change_in_the_largest_principal_value_percent": 17}}, "host_crystal": {"space_group": "P3_221", "primitive_cell_Å": ["4.9192 0.0000 0.0000", "-2.4596 4.2602 0.0000", "0.0000 0.0000 5.4160"], "supercell_matrix": [[-2, 1, 0], [-2, -3, 0], [2, 1, 2]], "nearest_image_Å": 13}, "run_times": ["a rough start in PBEsol or PBEsol+U, an HSE06 relaxation, and the couplings in HSE06 and then in the three other methods, in VASP (144 atoms): 3,175 s on 16 vCPUs (Intel Xeon)."]}